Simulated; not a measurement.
{"formula": "Hf3ZrO8", "space_group": "I-42m", "property": "point defect", "of": {"defect": "Nb on Zr's site"}, "method": {"name": "HSE06 supercell at one k-point, with the atoms relaxed from where r²SCAN left them after a search in PBEsol, and corrected for its size, with r²SCAN's changes of energy in a larger supercell of 144 atoms", "program": "VASP 6.6.1, with our DFT code for the band gap and the permittivities, and pydefect 0.10.1 for the correction", "known_error": "Twenty donors' levels were 0.13 eV from measured ones on average, but the eight deeper than 0.1 eV were 0.3 off and the worst 1.2; those tests had no larger supercell and no relaxation in the hybrid."}, "notes": ["Charges from +1 to −1 were calculated, in a supercell of 60 atoms whose images lie 9.6 Å apart. There, at one mean-value k-point, away from Γ, VASP relaxed ten defect structures with PBEsol, and then, with r²SCAN, the best at each charge that the defect held. A relaxation stops, often at its first step in the second functional, once it is predicted to gain under 4 meV more in the first or 8 meV in the second, and that gain is counted. One that runs out of steps may have up to 50 meV left. The size correction (after Kumagai and Oba) uses a static permittivity of 17 to 129 by axis.", "Where Nb has a partly filled d or f shell, its levels are less sure, since its starting structures and spins are r²SCAN's, and a hybrid too can misplace such a shell.", "Each charge's spin was chosen in PBEsol, at a k-point that splits degenerate levels, so a higher one may be the true one. Only the nearest neighbours are listed, so longer bonds may be left out.", "The remaining notes are on the crystal's structure and ground state.", "The gap in r²SCAN is typically 20 to 30% too narrow, by our tests."], "caution": "Some of these results are doubtful; see the notes after them.", "structure": {"cell": {"a": 5.067, "c": 10.419}, "sites": [["Hf", "2a", 0, 0, 0], ["Hf", "4d", 0, 0.5, 0.25], ["Zr", "2b", 0, 0, 0.5], ["O", "8i", 0.2487, 0.2487, 0.0985], ["O", "8i", 0.2498, 0.2498, 0.3478]], "relaxed_in": "r²SCAN", "starting_structure": "an ordered model of a disordered alloy, made by putting other elements into a structure from the Materials Project or the Crystallography Open Database and relaxing it with the learned potential PET-OMat"}, "values": {"host_band_gap_eV": 6.17, "stable_charges": [1, 0, -1], "transition_levels": [{"charges": "+1/0", "above_valence_band_eV": 3.83, "below_conduction_band_eV": 2.34}, {"charges": "0/-1", "above_valence_band_eV": 4.4, "below_conduction_band_eV": 1.77}], "capture_of_a_carrier": {"charge_before": 0, "captures": "hole", "zero_phonon_line_eV": 3.83, "relaxation_energy_eV": 1.13, "mean_phonon_energy_meV": 70, "huang_rhys_factor": 16.3, "classical_barrier_to_nonradiative_capture_eV": 1.61, "emission_peak_if_radiative_eV": 2.7, "emission_width_at_300_K_eV": 0.71}}, "ground_state": {"method": "r²SCAN", "program": "our DFT code", "energy_above_hull_meV_per_atom": 43, "magnetic_order": "none"}, "notes_on_the_results": {"notes": ["VASP then relaxed the perfect cell and three of the defect's structures in HSE06, on the same lattice. The perfect cell's atoms hardly moved. The valence-band top is the perfect cell's highest level, moved by r²SCAN's step from its k-point to the true top. The gap of 6.17 eV is HSE06's by our DFT code on r²SCAN's structure, plus the 0.02 eV by which relaxing widened it at the cell's k-point. These values leave out spin–orbit coupling, which hardly changes the ground state's gap.", "With r²SCAN, VASP also relaxed the states that are stable or nearly so in a larger supercell, of 144 atoms whose images lie 11.9 Å apart, and corrected them likewise. That changed their energies by +0.03 eV at +1, −0.01 eV at 0 and +0.04 eV at −1. HSE06 wasn't run in that cell, and its energies at those charges are given the same changes.", "As the Fermi level rises through the gap, the defect's charge goes from +1 to 0, then −1. (+1/0) lies 3.83 eV above the valence-band top and 2.34 eV below the conduction-band bottom. (0/−1) lies 4.40 eV above the valence-band top and 1.77 eV below the conduction-band bottom.", "Counting from the valence-band top, the study from r²SCAN's energies, in HSE06's gap of 6.15 eV on r²SCAN's structure, has (+1/0) at 3.96 eV; (0/−1) at 4.42 eV.", "At a charge of +1, it has 8 O at 1.95 to 2.43 Å, where Zr had 8 O at 2.07 to 2.39 Å. At a charge of 0, with one unpaired electron and 94% of the atoms' spin on one Nb, it has 8 O at 2.03 to 2.44 Å, where Zr had 8 O at 2.07 to 2.39 Å. At a charge of −1, with two unpaired electrons and 94% of the atoms' spin on one Nb, it has 8 O at 2.16 to 2.42 Å, where Zr had 8 O at 2.07 to 2.39 Å.", "The defect's own relaxation in HSE06 gained 0.01 eV at +1, 0.01 eV at 0 and 0.01 eV at −1.", "At a charge of 0 the defect can capture a hole from the valence-band top, which frees 3.83 eV. The atoms then move, by 3.0 amu^½ Å in mass-weighted distance, and give 1.13 eV to phonons, so the emission peaks at 2.70 eV. Of that relaxation, 0.46 eV is the correction for the cell's size, mostly for the ions' polarisation beyond it. The motion and its forces are only those within the cell. By the forces that set off that motion, the phonons' mean energy is 70 meV, and so the Huang–Rhys factor is 16. That makes the band 0.66 eV wide at half its height in the cold, and 0.71 eV at 300 K. The two states' parabolas cross 1.6 eV up, which is the classical barrier to capture without light. Any error in HSE06's gap passes into these energies. Stiff modes rule the phonons' mean energy, so the Huang–Rhys factor is a lower bound. In our one test, HSE06 put the emission of C in GaN 0.6 eV too low.", "HSE06 often makes so wide a gap too narrow, by a few tenths of an eV or, in the widest, by over 2 eV, so levels may lie further from one edge or both than is given, and one just inside the true gap may be missed."]}, "run_times": {"this_property": ["Our DFT code, HSE06 single point with band energies (12 atoms, 75 k-points, bands at 6 k-points): 74 s on 16 vCPUs (AMD EPYC).", "Our DFT code, r²SCAN single point with band energies (12 atoms, 147 k-points, bands at 4 k-points): 9 s on 4 vCPUs (AMD EPYC).", "Our DFT code, r²SCAN DFPT Γ-point phonons, permittivity and Born charges with their ground state (12 atoms, 75 k-points, further k-points of its own for the field's response): 20 s on 16 vCPUs (AMD EPYC).", "pydefect, finite-size charge corrections, 15 runs: 2 to 4 s each on 4 vCPUs, summing to 35 s.", "Its runs, timed or not, include those on the perfect crystal, and the semilocal search for the defect's structures."]}}